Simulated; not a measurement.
{"material": "amorphous Si₅₆Ge₂₆P₁₀B₈ oxide", "family": "silicate glasses and oxynitrides", "design": {"base": "Si", "second": "B", "second_percent": 8, "third": "P", "third_percent": 10, "fourth": "Ge", "fourth_percent": 26, "nitrogen": 0}, "nominal_atomic_percent": {"B": 2.66, "Ge": 8.64, "O": 66.78, "P": 3.32, "Si": 18.6}, "method": "The learned potential PET-MAD-S 1.6 cooled 6 melts of about 101 atoms (starting temperature 4100 to 4500 K) at 110 to 120 K/ps, with its pressure corrected to DFT's, to 45% of their starting temperature, and then to 300 K in a few ps. r²SCAN+rVV10 then relaxed each glass's atoms and volume at 0 K. Springs kept the hot anions from pairing. So fast a quench leaves more disorder than a real glass has, and the composition may really crystallise or unmix. VASP then calculated the cells in r²SCAN+rVV10 at one k-point, without spin. A cell counts as relaxed if no force is over 0.15 eV/Å. A learned potential proposes how the ions follow a strain or a field, and directions in which it slides are pinned. That can leave one cell's modulus a fifth too high. The moduli are Voigt's averages, an upper bound. Neighbours are counted within 1.32 times the cation's usual distance to its three nearest anions, and their means are over the cations. The mean bond length averages each kind of bond's median. The formation energy is from the elements' crystals and molecules, whose runs had their own cutoff and k-meshes, with no correction. The electrons' responses are plain r²SCAN's. The spectrum is of independent electrons on a finer mesh, with the empty bands raised by HSE06's shift. Tauc's line is fitted where α is 30,000 to 200,000 per cm, and no gap is given where it ends well below the cells' lowest transitions. The index is at 633 nm, from ε∞ in a finite field, with that spectrum's dispersion.", "check_against_measurements": {"summary": "Against measurements on dense films and bulk glasses of oxides and oxynitrides, this method's mean error, and its root-mean-square error in a change, were: density 1% low and 5% (45 cases); Young's modulus 18% low and 21% (29 cases); index 1% high and 3% (34 cases); dielectric constant κ 3% low and 37% (76 cases); Tauc gap 13% low and 23% (31 cases, and 1 with no value). Over amorphous materials of all sorts, they were 1% high and 2% for 50 bond lengths, and 1% high and 13% for 53 coordination numbers. No formation energy or thermal conductivity was compared.", "properties": {"density": {"bar": "met", "least_change_taken_as_resolved": "12%"}, "Young's modulus": {"bar": "missed, with an error in a change of 21% (23% among films), against a bar of 11% and 64% for predicting no change", "least_change_taken_as_resolved": "26%"}, "refractive index": {"bar": "missed, with an error in a change of 4.1% among films, against a bar of 3.5% and 19% for predicting no change", "least_change_taken_as_resolved": "7%"}, "dielectric constant κ": {"bar": "missed, with an error in a change of 37% (45% among films), against a bar of 15% and 90% for predicting no change", "least_change_taken_as_resolved": "57%"}, "Tauc gap": {"bar": "missed, with an error in a change of 23%, against a bar of 9% and 39% for predicting no change", "least_change_taken_as_resolved": "26%"}, "mean bond length": {"bar": "missed, with an error in a change of 2.7% among films, against a bar of 2% and 22% for predicting no change", "least_change_taken_as_resolved": "4%"}, "mean coordination number": {"bar": "missed, with an error in a change of 13% (15% among films), against a bar of 10% and 69% for predicting no change", "least_change_taken_as_resolved": "17%"}}}, "density_g_per_cm3": {"mean": 2.656, "standard_error": 0.052, "cells": 6}, "youngs_modulus_gpa": {"mean": 57.343, "standard_error": 1.31, "cells": 6}, "refractive_index": {"mean": 1.52, "standard_error": 0.013, "cells": 4}, "static_dielectric_constant": {"mean": 4.629, "standard_error": 0.176, "cells": 4}, "tauc_gap_ev": {"mean": 6.299, "standard_error": 0.072, "cells": 4}, "mean_coordination": {"mean": 3.965, "standard_error": 0.014, "cells": 6}, "mean_bond_length_angstrom": {"mean": 1.633, "standard_error": 0.001, "cells": 6}, "formation_energy_ev_per_atom": {"mean": -2.526, "standard_error": 0.008, "cells": 6}, "reuss_lower_bound_on_youngs_modulus_gpa": 48.663, "neighbours": {"B": {"O": {"number": 2.938, "median_distance_angstrom": 1.37}}, "Ge": {"O": {"number": 4.113, "median_distance_angstrom": 1.747}}, "O": {"B": {"number": 0.116, "median_distance_angstrom": 1.37}, "Ge": {"number": 0.537, "median_distance_angstrom": 1.747}, "P": {"number": 0.197, "median_distance_angstrom": 1.543}, "Si": {"number": 1.123, "median_distance_angstrom": 1.622}}, "P": {"O": {"number": 4.0, "median_distance_angstrom": 1.543}}, "Si": {"O": {"number": 4.035, "median_distance_angstrom": 1.622}}}, "spectrum": {"note": "Near and below the gap it includes the defect states that so fast a quench leaves.", "photon_energy_ev": [5.3, 5.8, 6.3, 6.8, 7.3, 7.8, 8.3, 8.8, 9.3], "epsilon_2": [0.0, 0.004, 0.047, 0.087, 0.215, 0.461, 0.692, 0.798, 0.749]}, "notes_on_the_results": {"remarks": ["HSE06's highest filled and lowest empty levels at Γ, which may be a defect's, lie 5.42, 5.35, 5.66, 5.89 eV apart in the cells. It puts the six levels on each side of the gap 1.34 eV further apart, on average, than r²SCAN does.", "Tauc's line is fitted to the cells' mean r²SCAN spectrum of independent electrons, raised by that much, where α is 30,000 to 200,000 cm⁻¹. α first reaches 10,000 cm⁻¹ at 6.15 eV and 100,000 cm⁻¹ at 7.80 eV.", "The cells' own indices are 1.548, 1.522, 1.525, 1.485, and those cells' mean density is 2.682 g/cm³."]}, "run_times": ["melt and quench on the learned potential PET-MAD-S 1.6 (with VASP's single points, to correct its pressure), 6 runs (99 to 103 atoms): 7,403 to 12,701 s each on 4 vCPUs (AMD EPYC).", "r²SCAN+rVV10 relaxation in VASP, 6 runs (99 to 103 atoms): 540 to 3,228 s each on 16 vCPUs (AMD EPYC, Intel Xeon).", "r²SCAN response to a field in VASP, 4 runs (99 to 103 atoms): 1,166 to 1,750 s each on 16 vCPUs (AMD EPYC, Intel Xeon).", "r²SCAN+rVV10 force constants in VASP, 4 runs (99 to 103 atoms): 924 to 1,581 s each on 16 vCPUs (AMD EPYC, Intel Xeon).", "r²SCAN+rVV10 elastic constants in VASP, 6 runs (99 to 103 atoms): 1,704 to 3,082 s each on 16 vCPUs (AMD EPYC, Intel Xeon).", "HSE06 levels in VASP, 4 runs (99 to 103 atoms): 189 to 218 s each on 16 vCPUs (AMD EPYC, Intel Xeon).", "r²SCAN optical spectrum in VASP, 4 runs (99 to 103 atoms): 627 to 1,058 s each on 16 vCPUs (AMD EPYC).", "r²SCAN response to a field in VASP (again, by damped steps, as the Born charges had missed their sum rule), 2 runs (99 to 103 atoms): 2,619 to 3,050 s each on 16 vCPUs (AMD EPYC)."]}